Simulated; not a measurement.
{"formula": "UHSeS", "space_group": "R3m", "property": "magnetic ground state among collinear orders", "method": {"name": "r²SCAN+rVV10", "program": "dft", "known_error": "On compounds of Ce, Yb and the actinides in our tests, it told rightly whether a magnet has a net moment or is an antiferromagnet in 29 of 41, and gave moments to 30 of 43 that have no magnetic order. Its competing phases and elements may have used any of our builds. Put on one zero, their energies agreed within 0.13 meV per atom in nine of ten, but about one magnetic run in fifty ended in another state."}, "notes": ["The moments are spins alone, and a site's is that within a sphere whose radius is about 0.4 of its atom's shortest bond.", "The values with spin–orbit coupling rest on a further run, with no atom moved and the spins started along c. All the others leave it out. A small change in an actinide's spin doesn't show that the coupling matters little.", "A partly filled 5f shell has several states in r²SCAN, and a calculation can end in one that is up to 0.1 eV per atom above the lowest, with another gap and another ranking of the magnetic orders.", "The moments on uranium are the spins alone, without the orbital moment, which opposes the spin and is usually as large or larger. The real moments on uranium, and their order, may be quite different, or they may vanish.", "r²SCAN puts the filled 5f levels of uranium too high and the empty ones too low, so the real gap may be much wider than r²SCAN's.", "With spin–orbit coupling a gap in r²SCAN+rVV10 is usually too narrow, so it needn't be nearer the real one than the gap without."], "caution": "Some of these results are doubtful; see the notes after them.", "structure": {"cell": {"a": 3.768, "c": 19.203}, "sites": [["U", "3a", 0, 0, 0], ["H", "3a", 0, 0, 0.3359], ["Se", "3a", 0, 0, 0.7606], ["S", "3a", 0, 0, 0.5838]], "relaxed_in": "r²SCAN+rVV10", "starting_structure": "a calculated one from the Alexandria database"}, "values": {"magnetic_order": "ferromagnetic", "kind_of_order_is_decided_in_this_method": false, "net_moment_μB_per_formula_unit": 1.0, "magnetisation_T": 0.15, "site_moments_μB": {"U": 0.95, "Se": -0.11, "S": -0.08}, "with_spin_orbit": {"sizes_of_spin_moments_μB": {"U": 0.87}, "net_spin_moment_μB_per_formula_unit": 0.94}, "without_it_on_the_same_k_points": {"sizes_of_spin_moments_μB": {"U": 0.95}, "net_spin_moment_μB_per_formula_unit": 1.0}, "list_of_orders": [{"order": "spins opposed in none of the U–U pairs at 3.77 Å and all at 6.76 Å", "energy_meV_per_magnetic_atom": -0.2}, {"order": "spins opposed in none of the U–U pairs at 3.77 Å and half at 6.76 Å", "energy_meV_per_magnetic_atom": -0.1}, {"order": "parallel spins", "energy_meV_per_magnetic_atom": 0}, {"order": "spins opposed in 1/3 of the U–U pairs at 3.77 Å and 1/6 at 6.76 Å", "energy_meV_per_magnetic_atom": 14.1}]}, "ground_state": {"method": "r²SCAN+rVV10", "program": "dft", "energy_above_hull_meV_per_atom": 169}, "notes_on_the_results": {"notes": ["By their coarse meshes of k-points, the list's energies can be several meV off.", "The magnetic order is undecided, since the lowest states are too close to rank with confidence. One of them has opposed spins and no net moment, and the values are for another.", "No state is clearly lower than this one, of those found from nine collinear starts. The list's distances and energies, per U, are from rougher runs with fewer k-points, on the structure relaxed from parallel spins. With the two compared states relaxed and with the full k-points, the best other state lies 0.2 meV per U lower. That is so slight that parallel spins are shown by convention. The list leaves out further states, from +25 up."]}}